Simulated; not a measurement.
{"formula": "CdC2O2N2H6I2", "space_group": "P-1", "property": "refractive index and optical absorption", "method": {"name": "r²SCAN+rVV10 by independent particles, moved to HSE06's gap, without excitons, local fields, phonons or spin–orbit coupling", "program": "dft", "known_error": "In our tests on 54 crystals with direct gaps over 1.2 eV, it missed the refractive index measured below the gap by 3% on average, while Abbe numbers were about a quarter too high, and absorption near the edge was often only half the measured."}, "notes": ["Local fields would lower the index and the absorption most for light polarised perpendicular to its chains. If p, d or f levels of I form a band edge, spin–orbit coupling mixes them, which can brighten a weak or forbidden transition, though not one that parity forbids, and can shrink the spread between polarisations.", "The remaining notes are on the crystal's structure and ground state.", "The gap in r²SCAN+rVV10 is typically 20 to 30% too narrow, by our tests."], "caution": "Some of these results are doubtful; see the notes after them.", "structure": {"cell": {"a": 4.169, "b": 7.424, "c": 8.236, "alpha": 115.99, "beta": 95.72, "gamma": 95.55}, "sites": [["Cd", "1a", 0, 0, 0], ["C", "2i", 0.1669, 0.8, 0.2707], ["O", "2i", 0.0273, 0.9349, 0.2556], ["N", "2i", 0.2216, 0.7854, 0.4244], ["H", "2i", 0.1427, 0.8819, 0.5408], ["H", "2i", 0.2556, 0.6856, 0.1536], ["H", "2i", 0.3272, 0.6688, 0.4252], ["I", "2i", 0.4227, 0.6902, 0.816]], "relaxed_in": "r²SCAN+rVV10", "starting_structure": "a calculated one from the Materials Project"}, "values": {"refractive_index_at_long_wavelengths": 1.83, "electronic_permittivity": 3.34, "refractive_index_at_589_nm": 1.87, "refractive_index_at_589_nm_by_polarisation": {"at 34° from c": 1.82, "at 56° from c": 1.85, "at 43° from b": 1.94}, "birefringence_at_long_wavelengths": 0.114, "birefringence_at_589_nm": 0.124, "abbe_number": 25, "onset_of_direct_absorption_at_1_per_μm_eV": 4.68, "onset_above_band_gap_eV": 0.65, "onset_of_direct_absorption_at_10_per_μm_eV": 5.02, "direct_absorption_at_589_nm_per_μm": 0, "efficiency_of_an_ideal_solar_cell_0.5_μm_thick_by_direct_absorption_percent": 0.0}, "ground_state": {"method": "r²SCAN+rVV10", "program": "dft", "energy_above_hull_meV_per_atom": 87, "magnetic_order": "none"}, "notes_on_the_results": {"notes": ["Every transition is moved up by 0.56 eV, which makes the least direct gap 4.08 eV, as in HSE06. The band gap in HSE06 is 4.03 eV, and without phonons nothing is absorbed between the two.", "The transition across r²SCAN+rVV10's least direct gap, at Γ, is forbidden or nearly so: its Kane energy 2|p|²/m is under 0.01 eV. The first transition at that point whose mean Kane energy is 1 eV or more lies 0.66 eV higher.", "Direct absorption that is under 1 per μm, but can still matter in a thick piece, begins at the least direct gap of 4.08 eV.", "Some polarisation reaches 1 per μm at 4.47 eV, and at 4.77 eV all of them do, a spread of 0.29 eV. The first polarisation lies at 55° from b and the last at 30° from b, 85° apart. In between, the strongest absorption falls back to 1.4 per μm, at 4.64 eV.", "Up to 11 eV, the mean ε₂, smoothed, has peaks of 5.3 at 7.0 eV, 4.7 at 8.4 eV and 3.2 at 10.1 eV.", "Spin–orbit coupling, which is left out, narrows the least direct gap by 0.07 eV, and may move the onsets by as much.", "The onsets share the error of HSE06's gap. In our tests on crystals other than halides to which it gave 4 to 6 eV, HSE06 missed 14 measured band gaps by 0.4 eV on average, nearly always too narrow, and 28 edges of absorption by as much, either way."]}, "run_times": {"this_property": ["HSE06 single point with band energies (15 atoms, 40 k-points, bands at 5 k-points): 27 s on 16 vCPUs (AMD EPYC).", "r²SCAN+rVV10 single point with independent-particle optics, 2 runs (15 atoms, 96 k-points): 16 s (1 k-point for the optics, 28 empty bands) and 1.7 min (48 empty bands) on 16 vCPUs (AMD EPYC).", "Together these used 39 vCPU-minutes."]}}